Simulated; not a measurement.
{"formula": "BaTaO3", "space_group": "Pm-3m", "property": "optical response and colour of a metal", "method": {"name": "r²SCAN", "program": "dft", "known_error": "In our tests on 21 metals, its reflectance near 633 nm missed the measured one by 4 percentage points in the median, but by 19 to 28 in copper, TiN and AuAl₂, and in an earlier test by 38 in VN."}, "notes": ["The spectrum is that of independent particles, without local fields or spin–orbit coupling. The free electrons' damping isn't calculated, but taken as 0.1 eV. The transitions between bands are smeared by 0.1 eV, and their lifetimes, which would smooth peaks and dips, are left out.", "A reflectance is a flat surface's at normal incidence, and the colour is that of its mirror reflection in daylight. They and ε are means over polarisations. The film is free-standing and has that mean ε, and the sunlight is AM1.5G. The sphere is far smaller than the wavelength, and a value for a range is a mean over photon energy. The dip is the lowest clear local minimum from 390 to 750 nm, and its place is only rough.", "The lowest plasmon is taken as the first energy at which ε₁ rises through zero with an ε₂ under 2, or under 5 if that zero is sharp. The strongest peak of energy loss can lie far higher."], "values": {"unscreened_plasma_energy_of_free_electrons_eV": 4.84, "lowest_plasmon_eV": 2.04, "interband_onset_eV": null, "width_of_clear_window_above_plasmon_eV": 0.06, "reflectance_percent": {"450 nm": 1, "550 nm": 21, "633 nm": 58, "650 nm": 75}, "permittivity_at_633_nm": {"ε1": -0.76, "ε2": 0.45}, "dip_in_reflectance": {"wavelength_nm": 440, "reflectance_percent": 1}, "interband_ε2": {"0.5 eV": 1.0, "0.75 eV": 0.3, "1 eV": 0.12, "1.25 eV": 0.05, "1.5 eV": 0.02, "2 eV": 0.3, "3 eV": 0.22, "5 eV": 1.1}, "plasmonic_quality_−ε1/ε2_at_633_nm": 1.7, "colour_CIELAB": {"L*": 53, "a*": 4, "b*": 49, "C*": 49}, "sunlight_absorbed_by_an_opaque_piece_percent": 39, "daylight_through_a_10_nm_film_percent": 85, "absorption_of_a_small_sphere_in_water_um2_per_um3": {"400 to 700 nm": 17, "700 to 1350 nm": 49}, "mean_interband_ε2_from_800_to_2500_nm": 0.22}, "structure": {"cell": {"a": 4.092}, "sites": [["Ba", "1a", 0, 0, 0], ["Ta", "1b", 0.5, 0.5, 0.5], ["O", "3c", 0, 0.5, 0.5]], "relaxed_in": "r²SCAN", "starting_structure": "a calculated one from the Materials Project"}, "ground_state": {"method": "r²SCAN", "program": "dft", "energy_above_hull_meV_per_atom": 40, "magnetic_order": "none"}, "notes_on_the_results": {"notes": ["With the transitions between bands, the lowest plasmon lies at 2.04 eV, where the mean ε₁ rises through zero and ε₂, with the free electrons' part, is 0.79.", "Up to 8 eV, the mean ε₂ of the transitions between bands has local peaks of 1.8 at 2.3 eV, 0.27 at 4.2 eV and 6.9 at 6.8 eV. It is already over 1 at 0.3 eV, the lowest energy that is looked at, so no onset is given. But it falls under 1 higher up. Counting only energies below 5 eV, it stays there longest from 2.46 eV, and that stretch ends at 4.98 eV. It stays under 1 from the plasmon up to 2.10 eV, which is a clear window of 0.06 eV, less than the transitions are smeared by.", "Between 0.5 and 5 eV, a small sphere of it in water absorbs with its most prominent peak at 1.69 eV, where its cross-section for each volume is 366 μm² per μm³ and ε is −3.5 + 0.49i. The sphere's plasmon needs ε₁ near −3.5 and a small ε₂."]}, "run_times": {"this_property": ["r²SCAN single point with independent-particle optics (5 atoms, 864 k-points, 32 empty bands): 66 s on 4 vCPUs (AMD EPYC)."]}}